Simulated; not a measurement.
{"series": "Ions by the loss of NH2 from B(NH2)ₙ, in the gas", "what_changes": "the number of NH2 ligands, n", "about": "These values are gathered from the members' own records, and the series may have further members that aren't given here. A pair of members is compared in the methods that have both. The methods disagree on it if two put it in opposite orders, each by more than any stated margin, and it's otherwise too close to tell if one is within that margin. Signs are counted likewise. A percentage is null where the mean size is within the margin. Agreement between methods doesn't show that they're right.", "quantities": [{"quantity": "the threshold at 0 K of dissociative attachment, with the electron on what is lost, in eV", "methods_and_checks": ["A threshold is the least energy that an electron has to bring for the parts at rest, with no barrier or resonance calculated, and a negative one means that the step gives out energy. Single points in PySCF, in a triple-zeta basis with diffuse functions (quadruple zeta for CCSD(T)), on ωB97X-D3(BJ) structures, with a shared spin–orbit shift and, unless the value is vertical, zero-point energy. A member may never have been made. Each ion has the lowest form that any start reached. Other isomers weren't searched for, and may lie lower. Thresholds of attachment aren't checked against measurements."], "members": [{"member": "e⁻ + B(NH2) → B + NH2⁻", "ωB97M-V": 5.03, "PBE0-D3(BJ)": 5.0, "r²SCAN-D4": 4.89, "B2GP-PLYP-D3(BJ)": 4.86, "CCSD(T)": 4.78}, {"member": "e⁻ + B(NH2)2 → B(NH2) + NH2⁻", "ωB97M-V": 3.14, "PBE0-D3(BJ)": 3.62, "r²SCAN-D4": 3.63, "B2GP-PLYP-D3(BJ)": 3.33, "CCSD(T)": 3.06}, {"member": "e⁻ + B(NH2)3 → B(NH2)2 + NH2⁻", "ωB97M-V": 4.75, "PBE0-D3(BJ)": 4.65, "r²SCAN-D4": 4.48, "B2GP-PLYP-D3(BJ)": 4.64, "CCSD(T)": 4.61}], "agreement": {"margin": 0.05, "all methods": {"on_each_member's_sign": {"agree": 3, "disagree": 0}, "on_each_pair's_order": {"agree": 3, "disagree": 0}}, "PBE0-D3(BJ) against ωB97M-V": {"on_each_member's_sign": {"agree": 3, "disagree": 0}, "on_each_pair's_order": {"agree": 3, "disagree": 0}, "mean_difference": 0.117, "mean_absolute_difference_as_percent_of_the_mean_size": 4.7, "mean_absolute_difference_in_changes_between_members_as_percent_of_their_mean_size": 30.7}, "r²SCAN-D4 against ωB97M-V": {"on_each_member's_sign": {"agree": 3, "disagree": 0}, "on_each_pair's_order": {"agree": 3, "disagree": 0}, "mean_difference": 0.0267, "mean_absolute_difference_as_percent_of_the_mean_size": 7.0, "mean_absolute_difference_in_changes_between_members_as_percent_of_their_mean_size": 40.2}, "B2GP-PLYP-D3(BJ) against ωB97M-V": {"on_each_member's_sign": {"agree": 3, "disagree": 0}, "on_each_pair's_order": {"agree": 3, "disagree": 0}, "mean_difference": -0.03, "mean_absolute_difference_as_percent_of_the_mean_size": 3.6, "mean_absolute_difference_in_changes_between_members_as_percent_of_their_mean_size": 19.0}, "CCSD(T) against ωB97M-V": {"on_each_member's_sign": {"agree": 3, "disagree": 0}, "on_each_pair's_order": {"agree": 3, "disagree": 0}, "mean_difference": -0.157, "mean_absolute_difference_as_percent_of_the_mean_size": 3.6, "mean_absolute_difference_in_changes_between_members_as_percent_of_their_mean_size": 9.0}}}, {"quantity": "the threshold at 0 K of dissociative ionisation, in eV", "methods_and_checks": ["A threshold is the least energy that an electron has to bring for the parts at rest, with no barrier or resonance calculated, and a negative one means that the step gives out energy. Single points in PySCF, in a triple-zeta basis with diffuse functions (quadruple zeta for CCSD(T)), on ωB97X-D3(BJ) structures, with a shared spin–orbit shift and, unless the value is vertical, zero-point energy. A member may never have been made. Each ion has the lowest form that any start reached. Other isomers weren't searched for, and may lie lower. The check that follows covers only the members that are marked as within it. On 16 measured thresholds of dissociative ionisation (of halomethanes, three hydrides and three carbonyls), ωB97M-V is off by a mean of 0.25 eV (2.1%), which passes the limit of 3% that was set beforehand, as do its trends."], "members": [{"member": "e⁻ + B(NH2) → B⁺ + NH2 + 2 e⁻", "ωB97M-V": 13.95, "PBE0-D3(BJ)": 14.18, "r²SCAN-D4": 14.19, "B2GP-PLYP-D3(BJ)": 13.97, "CCSD(T)": 13.73}, {"member": "e⁻ + B(NH2)2 → B(NH2)⁺ + NH2 + 2 e⁻", "ωB97M-V": 12.85, "PBE0-D3(BJ)": 12.94, "r²SCAN-D4": 12.79, "B2GP-PLYP-D3(BJ)": 12.82, "CCSD(T)": 12.86}, {"member": "e⁻ + B(NH2)3 → B(NH2)2⁺ + NH2 + 2 e⁻", "ωB97M-V": 11.07, "PBE0-D3(BJ)": 11.08, "r²SCAN-D4": 10.96, "B2GP-PLYP-D3(BJ)": 11.06, "CCSD(T)": 11.16}], "agreement": {"margin": 0.05, "all methods": {"on_each_member's_sign": {"agree": 3, "disagree": 0}, "on_each_pair's_order": {"agree": 3, "disagree": 0}}, "PBE0-D3(BJ) against ωB97M-V": {"on_each_member's_sign": {"agree": 3, "disagree": 0}, "on_each_pair's_order": {"agree": 3, "disagree": 0}, "mean_difference": 0.11, "mean_absolute_difference_as_percent_of_the_mean_size": 0.9, "mean_absolute_difference_in_changes_between_members_as_percent_of_their_mean_size": 7.6}, "r²SCAN-D4 against ωB97M-V": {"on_each_member's_sign": {"agree": 3, "disagree": 0}, "on_each_pair's_order": {"agree": 3, "disagree": 0}, "mean_difference": 0.0233, "mean_absolute_difference_as_percent_of_the_mean_size": 1.1, "mean_absolute_difference_in_changes_between_members_as_percent_of_their_mean_size": 12.2}, "B2GP-PLYP-D3(BJ) against ωB97M-V": {"on_each_member's_sign": {"agree": 3, "disagree": 0}, "on_each_pair's_order": {"agree": 3, "disagree": 0}, "mean_difference": -0.00667, "mean_absolute_difference_as_percent_of_the_mean_size": 0.2, "mean_absolute_difference_in_changes_between_members_as_percent_of_their_mean_size": 1.7}, "CCSD(T) against ωB97M-V": {"on_each_member's_sign": {"agree": 3, "disagree": 0}, "on_each_pair's_order": {"agree": 3, "disagree": 0}, "mean_difference": -0.04, "mean_absolute_difference_as_percent_of_the_mean_size": 0.8, "mean_absolute_difference_in_changes_between_members_as_percent_of_their_mean_size": 10.8}}}, {"quantity": "the threshold at 0 K of dissociative attachment, with the electron on what remains, in eV", "methods_and_checks": ["A threshold is the least energy that an electron has to bring for the parts at rest, with no barrier or resonance calculated, and a negative one means that the step gives out energy. Single points in PySCF, in a triple-zeta basis with diffuse functions (quadruple zeta for CCSD(T)), on ωB97X-D3(BJ) structures, with a shared spin–orbit shift and, unless the value is vertical, zero-point energy. A member may never have been made. Each ion has the lowest form that any start reached. Other isomers weren't searched for, and may lie lower. Thresholds of attachment aren't checked against measurements."], "members": [{"member": "e⁻ + B(NH2) → B⁻ + NH2", "ωB97M-V": 5.38, "PBE0-D3(BJ)": 5.08, "r²SCAN-D4": 4.85, "B2GP-PLYP-D3(BJ)": 5.28, "CCSD(T)": 5.25}, {"member": "e⁻ + B(NH2)3 → B(NH2)2⁻ + NH2", "ωB97M-V": 5.37, "PBE0-D3(BJ)": 5.29, "r²SCAN-D4": 5.14, "B2GP-PLYP-D3(BJ)": 5.31, "CCSD(T)": 5.17}], "agreement": {"margin": 0.05, "all methods": {"on_each_member's_sign": {"agree": 2, "disagree": 0}, "on_each_pair's_order": {"agree": 0, "disagree": 1}}, "PBE0-D3(BJ) against ωB97M-V": {"on_each_member's_sign": {"agree": 2, "disagree": 0}, "on_each_pair's_order": {"agree": 0, "disagree": 0, "too_close_to_tell": 1}, "mean_difference": -0.19, "mean_absolute_difference_as_percent_of_the_mean_size": 3.5, "mean_absolute_difference_in_changes_between_members_as_percent_of_their_mean_size": null}, "r²SCAN-D4 against ωB97M-V": {"on_each_member's_sign": {"agree": 2, "disagree": 0}, "on_each_pair's_order": {"agree": 0, "disagree": 0, "too_close_to_tell": 1}, "mean_difference": -0.38, "mean_absolute_difference_as_percent_of_the_mean_size": 7.1, "mean_absolute_difference_in_changes_between_members_as_percent_of_their_mean_size": null}, "B2GP-PLYP-D3(BJ) against ωB97M-V": {"on_each_member's_sign": {"agree": 2, "disagree": 0}, "on_each_pair's_order": {"agree": 0, "disagree": 0, "too_close_to_tell": 1}, "mean_difference": -0.08, "mean_absolute_difference_as_percent_of_the_mean_size": 1.5, "mean_absolute_difference_in_changes_between_members_as_percent_of_their_mean_size": null}, "CCSD(T) against ωB97M-V": {"on_each_member's_sign": {"agree": 2, "disagree": 0}, "on_each_pair's_order": {"agree": 0, "disagree": 0, "too_close_to_tell": 1}, "mean_difference": -0.165, "mean_absolute_difference_as_percent_of_the_mean_size": 3.1, "mean_absolute_difference_in_changes_between_members_as_percent_of_their_mean_size": null}}}]}